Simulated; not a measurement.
{"formula": "Y3MgN", "space_group": "R-3c", "property": "orbital make-up of the electronic states", "method": {"name": "r²SCAN, with Löwdin's projections of the states", "program": "our DFT code", "known_error": "In our tests on 61 crystals, our DFT code and VASP agreed within 0.05 eV on a centre and 1 point on a share nine times in ten, but another choice of orbitals often changes a share by 10 to 60% of itself, and typically moves a centre by 0.1 eV, or by 0.3 for an early metal's d and 0.7 for a metal's p."}, "notes": ["Our DFT code projects the states on free atoms' orbitals, made orthogonal by Löwdin's method, and our own script averages over energy, so counts and shares are approximate.", "A shell's centre is the mean energy of the middle 80% of its filled states, over all its element's atoms, and its marks are the means around their 10% and 90% points. Its count includes its share of the bonds, so a formally empty shell has one too.", "What a shell has below the lowest energy that is counted, as in the 2s bands of N, O and F, is left out, so its count can be short.", "Energies are from the Fermi level, and states are counted down to −12 eV. A shell may have gaps between its marks, so its centre is a mean and needn't be a level. Weight in a distant band can pull a mark far out, and the centre too.", "Densities of states are of both spins, and are converged to about 5%, except beside narrow peaks and in dips. Those at the Fermi level are averaged over about 0.1 eV, so beside a steep edge they take in its tail.", "The rest of the states lies in shells that aren't named, such as most elements' outer s, or in no orbital, as between the atoms. Most metals' empty p shells aren't projected on, so their neighbours' counts and shares take in part of that weight.", "The d shell of Y is wide enough to take in part of the neighbours' states, so its weight in the filled states and at the Fermi level can be too high."], "values": {"filled_shells": {"Y 4d": {"electrons_per_atom": 2.0, "centre_eV": -1.38, "lower_mark_eV": -3.9, "upper_mark_eV": -0.1}, "N 2p": {"electrons_per_atom": 4.2, "centre_eV": -3.5, "lower_mark_eV": -4.4, "upper_mark_eV": -2.6}}, "states_at_the_fermi_level_per_eV_per_atom": 0.51, "mean_states_per_eV_per_atom_in_ranges_from_the_fermi_level": {"−1.5 to 0 eV": 0.72, "−0.3 to 0 eV": 1.32, "0 to 0.3 eV": 0.36, "0 to 1.5 eV": 0.53}, "shares_at_the_fermi_level_percent": {"Y 4d": 81, "N 2p": 1, "the rest": 19}, "states_at_the_fermi_level_per_eV_per_atom_of_its_element": {"Y 4d": 0.68, "N 2p": 0.017}}, "structure": {"cell": {"a": 6.889, "c": 16.915}, "sites": [["Y", "18e", 0.479, 0, 0.25], ["Mg", "6a", 0, 0, 0.25], ["N", "6b", 0, 0, 0]], "relaxed_in": "r²SCAN", "starting_structure": "a calculated one from the Alexandria database"}, "ground_state": {"method": "r²SCAN", "program": "our DFT code", "energy_above_hull_meV_per_atom": 0, "magnetic_order": "none"}, "notes_on_the_results": {"notes": ["Within 1.5 eV of the Fermi level the density of states, per eV and atom and averaged over about 0.1 eV, is highest (1.43) at −0.20 eV. It stays above half of that from −0.38 to −0.03 eV. Within 1.5 eV of the Fermi level it is lowest (0.28) at the lower end of that range."]}, "run_times": {"this_property": ["Our DFT code, r²SCAN single point with density of states (10 atoms, 7×7×7 k-mesh, 12×12×12 k-mesh for the density of states): 22 s on 16 vCPUs (AMD EPYC)."]}}